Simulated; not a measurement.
{"formula": "ZrCu2P2", "space_group": "P-3m1", "property": "Seebeck coefficient against doping and temperature", "of": {"carriers": "holes"}, "method": {"name": "Boltzmann equation at a constant relaxation time, on HSE06's bands with spin–orbit coupling, as our own script fitted them to its levels and r²SCAN's", "program": "The DFT code and BoltzTraP2 26.3.1", "known_error": "In our tests on five undoped semimetals at 300 K, it had the wrong sign in two, and missed the measured coefficients by 8 to 79 μV/K, while it gave another, Fe₂VAl, a false gap of about 1 eV. In later tests with the DFT code on ScAs and WSi₂, whose bands overlap by over 1 eV, it had the right signs, and missed their small coefficients by up to 7 μV/K. Our only test on a doped crystal whose bands overlap by over 0.1 eV in r²SCAN was Cu₃SbSe₄, which is really a semiconductor, and there it missed measured coefficients by up to 370 μV/K."}, "notes": ["Each mass is that of one parabolic band with as many holes and the same conductivity or Seebeck coefficient. Those are of the holes alone, and count the undoped crystal's own among them.", "The values without an axis are for grains of all orientations side by side.", "While one sign of carrier conducts, the coefficient depends on how the relaxation time changes with energy, and not on its length. The second set of values has scattering in proportion to the density of states, which in doped crystals missed measurements by more, nearly always falling short, and sometimes had the wrong sign. Among undoped semimetals it had the measured sign in CoSi, NbP, NbAs, TaAs and ScAs, but on r²SCAN's bands not in Fe₂VAl.", "Doping only moves the Fermi level in the static crystal's bands, which is crude at 10²¹ per cm³. Phonon drag and polarons are left out, and whether the crystal can be so doped or so heated isn't calculated."], "caution": "Some of these results are doubtful; see the notes after them.", "structure": {"cell": {"a": 3.799, "c": 6.161}, "sites": [["Zr", "1a", 0, 0, 0], ["Cu", "2d", "1/3", "2/3", 0.3614], ["P", "2d", "1/3", "2/3", 0.748]], "relaxed_in": "r²SCAN", "starting_structure": "a calculated one from the Materials Project"}, "values": {"net_doping_per_cm3": [1e+18, 1e+19, 1e+20, 1e+21], "seebeck_coefficient_microvolt_per_K": {"300 K": [-2, -2, -2, 4], "600 K": [-4, -4, -3, 9], "900 K": [-3, -3, -2, 14]}, "seebeck_coefficient_with_scattering_by_density_of_states_microvolt_per_K": {"300 K": [4, 4, 4, 5], "600 K": [7, 7, 7, 11], "900 K": [12, 12, 13, 16]}, "seebeck_coefficient_by_axis_microvolt_per_K": {"a": {"300 K": [2, 2, 3, 10], "600 K": [5, 5, 6, 20], "900 K": [8, 8, 10, 28]}, "c": {"300 K": [-8, -8, -8, -6], "600 K": [-14, -14, -14, -10], "900 K": [-19, -19, -19, -10]}}, "conductivity_over_relaxation_time_1e18_per_ohm_m_s": {"300 K": [150, 150, 150, 150], "600 K": [150, 150, 150, 160], "900 K": [150, 150, 150, 160]}, "conductivity_over_relaxation_time_by_axis_1e18_per_ohm_m_s": {"a": {"300 K": [120, 120, 130, 150], "600 K": [130, 130, 130, 150], "900 K": [130, 130, 130, 150]}, "c": {"300 K": [200, 200, 200, 170], "600 K": [200, 200, 200, 170], "900 K": [200, 200, 200, 170]}}, "undoped_seebeck_coefficient_microvolt_per_K": {"300 K": -2, "600 K": -4, "900 K": -4}, "undoped_seebeck_coefficient_with_scattering_by_density_of_states_microvolt_per_K": {"300 K": 4, "600 K": 7, "900 K": 12}, "undoped_seebeck_coefficient_by_axis_microvolt_per_K": {"a": {"300 K": 2, "600 K": 5, "900 K": 8}, "c": {"300 K": -8, "600 K": -14, "900 K": -19}}, "undoped_conductivity_over_relaxation_time_1e18_per_ohm_m_s": {"300 K": 150, "600 K": 150, "900 K": 150}, "undoped_conductivity_over_relaxation_time_by_axis_1e18_per_ohm_m_s": {"a": {"300 K": 120, "600 K": 130, "900 K": 130}, "c": {"300 K": 200, "600 K": 200, "900 K": 200}}, "undoped_carriers_of_each_sign_per_cm3": {"300 K": 6e+20, "600 K": 6.2e+20, "900 K": 6.6e+20}, "fermi_level_below_the_valence_band_top_eV": {"300 K": [0.54, 0.55, 0.56, 0.73], "600 K": [0.55, 0.55, 0.56, 0.73], "900 K": [0.55, 0.55, 0.57, 0.73]}, "conductivity_mass_in_electron_masses": {"300 K": [0.23, 0.23, 0.23, 0.27], "600 K": [0.23, 0.23, 0.23, 0.27], "900 K": [0.24, 0.24, 0.24, 0.27]}, "seebeck_mass_in_electron_masses": {"300 K": [0.49, 0.5, 0.51, 0.66], "600 K": [0.51, 0.51, 0.52, 0.66], "900 K": [0.54, 0.54, 0.55, 0.66]}, "highest_power_factor_over_relaxation_time_1e10_W_per_m_K2_s": {"300 K": 0.27, "600 K": 1.2, "900 K": 3.3}, "doping_at_that_power_factor_per_cm3": {"300 K": 1e+21, "600 K": 1e+21, "900 K": 1e+21}, "seebeck_coefficient_at_that_power_factor_microvolt_per_K": {"300 K": 4, "600 K": 9, "900 K": 14}, "overlap_of_these_bands_eV": 0.92}, "ground_state": {"method": "r²SCAN", "program": "dft", "energy_above_hull_meV_per_atom": 0, "magnetic_order": "none"}, "notes_on_the_results": {"notes": ["The bands are r²SCAN's, corrected by a fit to HSE06's own levels at 87 k-points. Near the edges the fit misses a point that is left out of it by about 19 meV, on average.", "The bands have an overlap of 0.92 eV, against an overlap of 0.76 eV in r²SCAN with spin–orbit coupling. A narrow gap or an overlap can change much with the method, and these results with it.", "Within 0.3 eV of their top, the valence bands have maxima at a point near k = (0, 0, 0.03) (2 valleys), at a point near k = (0, 0, 0.03) (2 valleys, 0.08 eV lower), at a point near k = (0.05, 0.05, 0) (6 valleys, 0.18 eV lower) and at a point near k = (0.06, 0, 0) (6 valleys, 0.19 eV lower). Here k is in the reciprocal axes of the conventional cell. Near the valence band's top the fit misses one of HSE06's own levels by 30 meV, so a valley there may be only the fit's, and the holes' masses and coefficients may be well off. Valleys with a barrier of under 15 meV between them count as one.", "BoltzTraP2 interpolated the bands from 626 k-points that symmetry leaves distinct, and misses further points in and around the overlap by about 8 meV.", "If the real crystal has a gap, even HSE06 may leave it too narrow or closed, since the structure was relaxed without one, which can move the bonds that set it.", "The undoped crystal's own electrons and holes change the coefficient by 10 μV/K or more up to 10²¹ per cm³ at 300 K, up to 10²¹ at 600 K and up to 10²¹ at 900 K, and the second set's often at heavier doping and lower temperature too. Those values, of which some even have their sign reversed, hang on the overlap, and on giving electrons and holes the same relaxation time.", "The undoped values hang on the overlap, and the coefficient above all on the assumption that electrons and holes have the same relaxation time. At 300, 600 and 900 K the two sets disagree even in its sign, so the bands alone don't settle it.", "The highest power factor is sought among the dopings of 10¹⁷ to 10²¹ per cm³ that give the coefficient the carriers' own sign, and leave the Fermi level within 0.5 eV of the overlap. At 300, 600 and 900 K it is still rising at one of those limits. At 300, 600 and 900 K its coefficient is under 100 μV/K in size, so the carriers' own conduction of heat would leave a poor thermoelectric."]}, "run_times": {"this_property": ["r²SCAN+SOC single point with band energies, 10 runs (5 atoms, 847 k-points): from 8 s (bands at 11 k-points) to 17 s (bands at 141 k-points) on 16 vCPUs (AMD EPYC), summing to 2.0 min.", "Gaussian-process model of a hybrid's correction to the bands, 5 runs: 1 to 2 s each on 4 vCPUs (AMD EPYC), summing to 7 s.", "HSE06+SOC single point with band energies, 4 runs (5 atoms, 108 k-points, light settings): from 4.4 min (bands at 16 k-points) to 5.4 min (bands at 20 k-points) on 16 vCPUs (AMD EPYC), summing to 20 min.", "BoltzTraP2, band interpolation and Boltzmann transport (5 atoms, 6 bands, 626 irreducible k-points): 46 s on 4 vCPUs (AMD EPYC).", "BoltzTraP2, band interpolation and search for valleys (5 atoms, 6 bands, 626 irreducible k-points): 46 s on 4 vCPUs (AMD EPYC).", "Together these used 6.0 vCPU-hours."]}}